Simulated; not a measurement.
{"formula": "Ti6NiS2", "space_group": "P-62m", "property": "relaxed structure and formation energy", "method": {"name": "r²SCAN", "program": "dft", "known_error": "On compounds other than oxides and halides in our tests, it missed measured formation enthalpies by 0.06 eV per atom and volumes by 1.6% on average. Its competing phases and elements may have used any of our builds. Put on one zero, their energies agreed within 0.13 meV per atom in nine of ten, but about one magnetic run in fifty ended in another state."}, "notes": ["A learned potential took the relaxation's first steps, and DFT finished it. No distortion of lower symmetry was looked for, except any that an order of spins or orbitals brings, so the crystal may be unstable against one.", "The hull is built from a list of measured and predicted phases of these elements, in the same method. Most of those were relaxed by a learned potential and then loosely by DFT, which in a few left the potential's cell as it was.", "In our tests the cohesive energies of 22 transition metals missed by 0.4 eV per atom on average, and a compound carries its elements' errors in proportion.", "The states at the Fermi level are averaged over about 0.1 eV.", "A label such as Ti1 counts that element's sites, in the structure's order.", "Our list of phases has no other structure of this formula, so none was compared."], "structure": {"cell": {"a": 6.687, "c": 3.359}, "sites": [["Ti", "3f", 0.4178, 0, 0], ["Ti", "3g", 0.7456, 0, 0.5], ["Ni", "1a", 0, 0, 0], ["S", "2d", "1/3", "2/3", 0.5]], "relaxed_in": "r²SCAN", "before_relaxation": {"source": "a calculated one from the Open Quantum Materials Database", "space_group": "P-62m", "cell": {"a": 6.704, "c": 3.353}, "sites": [["Ti", "3f", 0.4177, 0, 0], ["Ti", "3g", 0.7448, 0, 0.5], ["Ni", "1a", 0, 0, 0], ["S", "2d", "1/3", "2/3", 0.5]]}}, "values": {"formation_energy_eV_per_atom": -0.868, "energy_above_hull_meV_per_atom": 33, "cohesive_energy_eV_per_atom": 5.16, "band_gap_eV": 0.0, "states_at_fermi_level_per_eV_per_atom": 0.46, "unenhanced_sommerfeld_coefficient_mJ_per_K2_per_mol_of_atoms": 1.07, "density_g_per_cm3": 5.23, "volume_Å3_per_atom": 14.45, "magnetic_order": "none", "dimensions_of_bonding": 3, "is_polar": false, "nearest_neighbours_Å": {"Ti–Ni": 2.39, "Ti–S": 2.53}, "neighbours": {"Ti1": "4 S at 2.62 Å, 12 Ti (6 at 2.76 to 2.96 and 6 at 3.36 to 3.48 Å) and 1 Ni at 2.79 Å", "Ti2": "2 Ni at 2.39 Å, 2 S at 2.53 Å and 10 Ti (8 at 2.76 to 2.96 and 2 at 3.36 Å)", "Ni": "9 Ti (6 at 2.39 and 3 at 2.79 Å)", "S": "9 Ti (3 at 2.53 and 6 at 2.62 Å)"}, "shortest_distances_of_other_pairs_Å": {"Ni–Ni": 3.36}, "lowest_mixture_of_other_formulas": [{"formula": "Ti3S", "space_group": "Cmcm", "share_of_atoms": 0.444, "formation_energy_eV_per_atom": -0.92, "structure_is_from": "Alexandria"}, {"formula": "Ti2S", "space_group": "Pnnm", "share_of_atoms": 0.333, "formation_energy_eV_per_atom": -1.209, "structure_is_from": "the Materials Project"}, {"formula": "TiNi", "space_group": "Cmcm", "share_of_atoms": 0.222, "formation_energy_eV_per_atom": -0.4, "structure_is_from": "the Materials Project"}], "energy_above_that_mixture_meV_per_atom": 33}, "notes_on_the_results": {"notes": ["Through its 4 S, Ti1 shares edges with 8 Ti, and corners with 16 Ti (Ti–S–Ti 70 to 140°). Through its 2 S, Ti2 shares edges with 2 Ti, and corners with 12 Ti (Ti–S–Ti 70 to 140°). That count leaves out Ni.", "The formation energy is relative to ω-Ti (lower in r²SCAN than its usual form), ferromagnetic fcc Ni and orthorhombic S₈.", "The relaxed crystal is itself among the listed phases, one from OQMD.", "No lower state came from starting with parallel or opposed spins."]}, "run_times": {"relaxation_and_ground_state": ["The learned potential PET-OMat, first guess at the structure, which DFT may not use (9 atoms): 11 s on 4 vCPUs (AMD EPYC).", "r²SCAN single point, 11 runs: from 11 s (9 atoms, 324 k-points, light settings) to 61 s (18 atoms, 162 k-points, spin-polarised, light settings) on 4 vCPUs, summing to 4.6 min.", "r²SCAN single point, 3 runs (18 atoms, spin-polarised, light settings): from 30 s (198 k-points) to 43 s (216 k-points) on 16 vCPUs (AMD EPYC), summing to 1.9 min.", "r²SCAN relaxation (9 atoms, 396 k-points, 6 steps): 19 s on 4 vCPUs (AMD EPYC).", "r²SCAN single point with band energies (9 atoms, 432 k-points, bands at 162 k-points): 33 s on 4 vCPUs (Intel Xeon).", "Together these used 53 vCPU-minutes."]}}